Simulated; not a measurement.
{"formula": "C4H8Cl2NpO3", "space_group": "C2/c", "property": "effective masses", "method": {"name": "r²SCAN+rVV10 without spin–orbit coupling or phonons, as the bare bands' conductivity masses, averaged over each edge's carriers at 300 K", "program": "The DFT code and BoltzTraP2 26.3.1"}, "notes": ["A carrier's mass is the harmonic mean over directions.", "The distance to the next band is the least at one k-point, among the states within 0.1 eV of the edge.", "The moments are held in their order, which a real crystal may have lost at 300 K. Another order, even of nearly the same energy, can halve or double a heavy mass.", "Values are capped at 50 mₑ. A heavier mass is only rough, and the interpolation's noise can make it far too light.", "In reality an actinide's 5f bands are much changed by spin–orbit coupling and by correlation, which are left out, so the figures for any edge that is made of them are only a rough guide.", "Coordinates of k are in the reciprocal axes of the conventional cell.", "The remaining notes are on the crystal's structure and ground state.", "A partly filled 5f shell has several states in r²SCAN, and a calculation can end in one that is up to 0.1 eV per atom above the lowest, with another gap and another ranking of the magnetic orders.", "The ground state's moments on neptunium are the spins alone, without the orbital moments that spin–orbit coupling brings. The real moments on neptunium, and their order, may be quite different, or they may vanish.", "r²SCAN puts the filled 5f levels of neptunium too high and the empty ones too low, so the real gap may be much wider than r²SCAN's.", "With spin–orbit coupling a gap in r²SCAN+rVV10 is usually too narrow, so it needn't be nearer the real one than the gap without.", "r²SCAN+rVV10 can choose the wrong magnetic order, or give one to a crystal that really has none."], "caution": "Some of these results are doubtful; see the notes after them.", "values": {"electron_mass_mₑ": 13, "electron_masses_by_direction_mₑ": {"along c": 4.3, "along b": "over 50", "normal to the bc plane": "over 50"}, "electron_density_of_states_mass_mₑ": 15, "effective_density_of_conduction_states_at_300_K_per_cm3": 1.5e+21, "conduction_bottom_at": "zone-boundary point k = (0, 1, 0)", "distance_to_the_next_conduction_band_of_its_spin_eV": 0.01, "hole_mass_mₑ": "over 50", "hole_masses_by_direction_mₑ": {"at 6° from c": "over 50", "along b": "over 50", "at 6° from the normal to the bc plane": "over 50"}, "hole_density_of_states_mass_mₑ": 31, "effective_density_of_valence_states_at_300_K_per_cm3": 4.3e+21, "valence_top_at": "zone-boundary point k = (1, 0, −0.5)", "distance_to_the_next_valence_band_of_its_spin_eV": 0.44}, "structure": {"cell": {"a": 10.532, "b": 9.938, "c": 8.681, "beta": 110.82}, "sites": [["Np", "4e", 0, 0.0586, 0.25], ["H", "8f", 0.0752, 0.4676, 0.9368], ["H", "8f", 0.1358, 0.4033, 0.786], ["H", "8f", 0.1582, 0.3712, 0.1881], ["H", "8f", 0.1972, 0.3375, 0.4016], ["C", "8f", 0.0731, 0.4812, 0.8112], ["C", "8f", 0.1217, 0.379, 0.2909], ["O", "4e", 0, 0.2946, 0.25], ["O", "8f", 0.1772, 0.0614, 0.3275], ["Cl", "8f", 0, 0.158, 0.5549]], "relaxed_in": "r²SCAN+rVV10", "starting_structure": "a measured one from the Crystallography Open Database"}, "ground_state": {"method": "r²SCAN+rVV10", "program": "dft", "energy_above_hull_meV_per_atom": 171, "magnetic_order": "antiferromagnetic", "kind_of_order_is_decided_in_this_method": false}, "notes_on_the_results": {"notes": ["Electrons, whose edge lies at the zone-boundary point k = (0, 1, 0): 4.33 mₑ along c, 140 along b and 1500 normal to the bc plane, with a harmonic mean of 12.6. Their density-of-states mass, with all bands and valleys, is 15.0 mₑ. At the edge's own wavevector, the next band of its spin lies 0.09 eV higher. Among the states within 0.1 eV of the edge, that vertical distance falls to about 0.01 eV.", "The valence band comes within 0.02 eV of its top at the zone-boundary point k = (0, 1, 0) too.", "Holes, whose edge lies at the zone-boundary point k = (1, 0, −0.5): 3400 mₑ at 6° from c, 6900 along b and 16000 at 6° from the normal to the bc plane, with a harmonic mean of 5900. Their band comes within 0.02 eV of that edge at the zone-boundary point k = (0, 1, 0), where the gap counts as direct. Their density-of-states mass, with all bands and valleys, is 30.8 mₑ. At the edge's own wavevector, the next band of its spin lies 0.64 eV lower. Among the states within 0.1 eV of the edge, that vertical distance falls to about 0.44 eV.", "HSE06 puts the conduction bottom at Γ, so the electrons' masses may differ from these.", "HSE06 puts the valence top at Γ, so the holes' masses may differ from these.", "The gap of these bands, 1.17 eV, is well under HSE06's, 3.04, so their edges may be other states than the real ones, or have other shapes.", "The remaining notes are on the crystal's structure and ground state.", "Its volume ends 6% smaller than in the measured structure from which it began. The calculation leaves out thermal and zero-point expansion.", "The magnetic order is undecided, since the lowest states are too close to rank with confidence.", "The gap depends on the order: in r²SCAN+rVV10 and on the same k-points, another state, with a net moment of 1.0 μB per formula unit, has a gap that is 0.15 eV narrower."], "on_the_method": {"known_error": "We have no test on magnets or on bands as narrow as its electrons' and holes', whose masses depend strongly on the functional, and whose real carriers often hop as small polarons."}}, "run_times": {"this_property": ["r²SCAN+rVV10 single point with band energies, 5 runs (36 atoms, 100 k-points, spin-polarised): from 85 s (bands at 1 k-point) to 3.8 min (bands at 320 k-points) on 16 vCPUs (AMD EPYC), summing to 14 min.", "BoltzTraP2, band interpolation and Boltzmann transport (36 atoms, 12 bands, 280 irreducible k-points): 4 s on 4 vCPUs (AMD EPYC).", "Together these used 3.6 vCPU-hours."]}}